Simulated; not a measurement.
{"formula": "Ce2(CN2)3", "space_group": "C2/m", "property": "magnetic ordering temperature, exchange couplings and magnons", "method": {"name": "r²SCAN linear response, with a classical Monte Carlo", "program": "The DFT code and UppASD 6.0.2", "known_error": "Our tests had too few crystals with such spins to give its error."}, "notes": ["These values belong to the calculated collinear order, which may well not be the real one, and another order would have others.", "The spins are turned slightly, with all the electrons free to relax, and the energy is mapped on E = −Σ J e·e over pairs of unit vectors, so a positive J favours parallel spins.", "The response is on a k-mesh of 196 points, with 122 empty bands and a smearing of 0.05 eV.", "The Curie–Weiss temperature is much rougher than an ordering temperature, and can have the wrong sign where couplings compete.", "With the same couplings, quantum spins S would have mean-field and Curie–Weiss temperatures (S + 1)/S times as large as these classical ones.", "The remaining notes are on the crystal's structure and ground state.", "r²SCAN leaves the 4f electron of trivalent Ce at the Fermi level, which can make an insulator a metal. A partly filled 4f shell has several states in r²SCAN, and a calculation can end in one that is up to 0.1 eV per atom above the lowest.", "Beside the open 4f shell of trivalent Ce, Eu or Yb, the gap in r²SCAN usually opens at the 4f levels, and was 4 to 8 times too narrow in our tests on five oxides.", "r²SCAN can choose the wrong magnetic order, or give one to a crystal that really has none."], "caution": "Some of these results are doubtful; see the notes after them.", "structure": {"cell": {"a": 15.032, "b": 3.993, "c": 5.358, "beta": 96.61}, "sites": [["Ce", "4i", 0.1349, 0, 0.5732], ["C", "2a", 0, 0, 0], ["C", "4i", 0.3269, 0, 0.905], ["N", "4i", 0.0102, 0, 0.2301], ["N", "4i", 0.3094, 0, 0.6732], ["N", "4i", 0.3417, 0, 0.1322]], "relaxed_in": "r²SCAN", "starting_structure": "a calculated one from the Materials Project"}, "values": {"curie_temperature_K": null}, "ground_state": {"method": "r²SCAN", "program": "dft", "energy_above_hull_meV_per_atom": 29, "magnetic_order": "ferromagnetic", "kind_of_order_is_decided_in_this_method": false}, "notes_on_the_results": {"notes": ["Because of the f moments of Ce, none of the figures below is given as a value.", "In this calculation it is an insulator, with a gap of 0.17 eV. That is judged on a k-mesh, between whose points so narrow a gap may close. Its spins are Ce 1.00 μB, with what they induce around them. Spin–orbit coupling is left out, and the functional describes the f moments of Ce badly, so what follows may be far from the truth.", "The chief couplings in meV, each with the first atom's number of such neighbours: Ce–Ce +0.29 (2 at 3.99 Å), +0.11 (1 at 4.04 Å), +0.23 (2 at 4.15 Å), +0.05 (2 at 5.68 Å), +0.03 (2 at 5.76 Å), +0.09 (4 at 6.68 Å).", "All of one atom's couplings add up to: Ce +1.79 meV. The model fades them out between 7 and 14 Å, and each sum is of the faded ones, though the chief couplings are given whole.", "In the model this order is stable against every small turn, so no spiral, canting or other order lies lower.", "In a classical Monte Carlo (UppASD) it orders at 5.4 K, against 6.9 K in mean field. The Curie–Weiss temperature is +6.9 K for these classical spins.", "Magnons, by UppASD's linear spin-wave theory without anisotropy: their band is 5.8 meV wide, and the stiffness D of ħω = Dq² is 15 meV Å², the geometric mean of three principal values that run from 11 to 20. That is an exchange stiffness A of 0.08 pJ/m.", "In our tests this response put near neighbours' couplings up to about 4 meV too far in favour of the order that it started from. With couplings as weak as these, that can decide whether the order is stable, and raise its temperature and its magnons' energies and speeds.", "The remaining notes are on the crystal's structure and ground state.", "The crystal lies 29 meV per atom above another structure of this formula, one from the Materials Project in space group C2/m, which starts out like this one and relaxes to a lower minimum.", "The magnetic order is undecided, since the runs disagree on how the lowest states rank.", "The magnetic order is in doubt, since the runs that ranked the orders may have filled the orbitals differently."]}, "run_times": {"this_property": ["r²SCAN single point (11 atoms, 135 k-points, spin-polarised, light settings): 71 s on 4 vCPUs (Intel Xeon).", "r²SCAN single point with exchange couplings (11 atoms, 196 k-points, spin-polarised): 9.9 min on 16 vCPUs (Intel Xeon).", "UppASD, classical Heisenberg Monte Carlo temperature scan with the model's ground state and spin waves (2 spins and 157 couplings per cell, supercells of some thousands of spins): 18 s on 16 vCPUs (AMD EPYC).", "Together these used 2.8 vCPU-hours."]}}